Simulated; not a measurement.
{"formula": "Sr5AgGa2", "space_group": "I4/mcm", "property": "plasma frequency and Fermi velocity", "method": {"name": "r²SCAN", "program": "The DFT code and BoltzTraP2 26.3.1", "known_error": "In our tests on 28 metals, its plasma frequencies missed the measured ones by 13% in the median and were mostly too high, most of all in the magnets Fe and FeSn, at 1.7 and 2.6 times the measured."}, "notes": ["BoltzTraP2 interpolated the bands from 278 irreducible k-points. The sums over the Fermi surface are at 300 K, without spin–orbit coupling. The plasma frequency is Drude's, unscreened. All electrons are taken to have one mean free path λ, which isn't calculated. Correlations that make electrons heavier are left out."], "structure": {"cell": {"a": 8.306, "c": 16.568}, "sites": [["Sr", "4c", 0, 0, 0], ["Sr", "16l", 0.1738, 0.6738, 0.1422], ["Ag", "4a", 0, 0, 0.25], ["Ga", "8h", 0.3925, 0.8925, 0]], "relaxed_in": "r²SCAN", "starting_structure": "a calculated one from the Alexandria database"}, "values": {"plasma_frequency_eV": 1.93, "rms_fermi_velocity_1e5_m_per_s": 2.86, "resistivity_times_mean_free_path_1e-16_ohm_m2": 41.2, "lowest_plasma_frequency_eV": 1.87, "highest_plasma_frequency_eV": 1.95, "resistivity_times_mean_free_path_along_best_axis_1e-16_ohm_m2": 40.5, "resistivity_times_mean_free_path_along_worst_axis_1e-16_ohm_m2": 41.5}, "ground_state": {"method": "r²SCAN", "program": "dft", "energy_above_hull_meV_per_atom": 22, "magnetic_order": "none"}, "notes_on_the_results": {"notes": ["The plasma frequency is 1.95 eV in the ab plane and 1.87 along c, with a root mean square of 1.93. On their own k-mesh, these sums have 0.62 states per eV and atom at the Fermi level.", "The resistivity times λ is 41.5 × 10⁻¹⁶ Ω m² in the ab plane and 40.5 along c, with a harmonic mean of 41.2."]}, "run_times": {"this_property": ["r²SCAN single point with band energies, 7 runs (16 atoms, 75 k-points): from 11 s (bands at 20 k-points) to 78 s (bands at 278 k-points) on 16 vCPUs (Intel Xeon), summing to 5.7 min.", "BoltzTraP2, band interpolation and Boltzmann transport, 4 runs (16 atoms): from 2 s (10 bands, 20 irreducible k-points) to 3 s (11 bands, 278 irreducible k-points) on 4 vCPUs (AMD EPYC), summing to 10 s.", "Together these used 92 vCPU-minutes."]}}